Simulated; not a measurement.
{"formula": "NaVO(PO4)", "space_group": "P2_1/c", "property": "a calculation that gave no result", "of": {"calculation": "magnetocrystalline anisotropy", "settings": {"functional": "r2SCAN", "self-consistent": false}}, "method": {"name": "magnetocrystalline anisotropy, for the crystal as relaxed in r²SCAN+U (U = 1 eV on V)", "program": "dft"}, "notes": ["The remaining notes are on the crystal's structure and ground state.", "r²SCAN+U can choose the wrong magnetic order, or give one to a crystal that really has none.", "A U can give moments to a compound with one d electron that really has none, as it does the metal SrVO₃, and VO₂, whose ions really pair."], "structure": {"cell": {"a": 6.525, "b": 8.452, "c": 7.029, "beta": 114.88}, "sites": [["Na", "4e", 0.2447, 0.0842, 0.221], ["V", "4e", 0.2542, 0.7608, 0.477], ["P", "4e", 0.2497, 0.0672, 0.7485], ["O", "4e", 0.0623, 0.1724, 0.5914], ["O", "4e", 0.1549, 0.5376, 0.3736], ["O", "4e", 0.2482, 0.6825, 0.7495], ["O", "4e", 0.3564, 0.5361, 0.1325], ["O", "4e", 0.4278, 0.1818, 0.8987]], "relaxed_in": "r²SCAN+U (U = 1 eV on V)", "starting_structure": "a measured one from the Crystallography Open Database"}, "ground_state": {"method": "r²SCAN+U", "program": "dft", "energy_above_hull_meV_per_atom": 0, "magnetic_order": "antiferromagnetic"}, "notes_on_the_results": {"notes": ["The anisotropy is not settled, since second variation couldn't be solved, and self-consistent runs alone aren't made for an order of so low a symmetry. The finest k-mesh has 48 points, with a smearing of 0.05 eV."]}, "run_times": {"this_calculation": ["r²SCAN single point with force-theorem magnetic anisotropy, stopped by an error (32 atoms, 32 k-points, spin-polarised): 93 s on 16 vCPUs (AMD EPYC).", "r²SCAN single point, 2 runs (32 atoms, spin-polarised): 32 s (32 k-points) and 42 s (48 k-points) on 16 vCPUs (AMD EPYC).", "pymatgen, Ewald sums of magnetic dipoles: 1 s on 4 vCPUs (AMD EPYC).", "Together these used 45 vCPU-minutes."]}}